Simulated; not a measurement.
{"formula": "Co2SiO4", "space_group": "Fd-3m", "property": "infrared spectrum", "method": {"name": "r²SCAN+U (U = 2.3 eV on Co), from the harmonic vibrations at Γ and the Born charges, with those charges from Berry phases, and with the electronic permittivity in HSE06", "program": "dft", "known_error": "In our tests of r²SCAN on 200 measured infrared and Raman lines of 41 crystals, half of the frequencies were within 1.6% and nine in ten within 7%, soft ones worst, but no intensity was compared with a measurement; none of those tests was on a magnet."}, "notes": ["In our tests HSE06's electronic permittivity was 5% below the measured one in MnO, and 7 to 25% below PBEsol+U's in four oxides.", "By symmetry, the optical modes are A1g + Eg + 3T2g, seen in Raman spectra alone; 4T1u, seen in infrared spectra alone; and 2A2u + 2Eu + T1g + 2T2u, seen in neither.", "Only a few kinds of bond are examined in naming a mode's motion, so it may also stretch others.", "The magnetic order has less symmetry than the atoms, and the modes are averaged over its domains, so any splitting that it causes is left out.", "The lines are at their harmonic, transverse frequencies. Stability away from Γ wasn't calculated. Intensities are areas, averaged over directions and for a mole of the formula as it's written. A relative one has the largest as 100, and is null where symmetry forbids the line. Only the main shares of the kinetic energy are given.", "The remaining notes are on the crystal's structure and ground state.", "In our tests on oxides, the gap in r²SCAN with a U missed measured ones by 0.5 eV on average, and was about as often too wide as too narrow.", "r²SCAN+U can choose the wrong magnetic order, or give one to a crystal that really has none."], "caution": "The crystal's structure or ground state is in some doubt; see the notes after the results.", "structure": {"origin_choice": 2, "cell": {"a": 8.152}, "sites": [["Co", "16c", 0, 0, 0], ["Si", "8b", 0.375, 0.375, 0.375], ["O", "32e", 0.2578, 0.2578, 0.2578]], "relaxed_in": "r²SCAN+U (U = 2.3 eV on Co)", "starting_structure": "a calculated one from the Materials Project"}, "values": {"infrared_active_lines": 4, "strongest_line_cm-1": 805, "its_intensity_km_per_mol": 3152, "total_intensity_km_per_mol": 5057, "highest_polar_longitudinal_frequency_cm-1": 947, "lines": [{"frequency_cm-1": 149, "symmetry": "T2u", "relative_intensity": null, "raman_active": false, "kinetic_energy": "Co 94%"}, {"frequency_cm-1": 214, "symmetry": "Eu", "relative_intensity": null, "raman_active": false, "kinetic_energy": "Co 99%"}, {"frequency_cm-1": 217, "symmetry": "T1u", "relative_intensity": 0, "raman_active": false, "kinetic_energy": "Co 87%"}, {"frequency_cm-1": 293, "symmetry": "T2g", "relative_intensity": null, "raman_active": true, "kinetic_energy": "O 61%, Si 39%", "motion": "shifts SiO₄ groups"}, {"frequency_cm-1": 293, "symmetry": "T1g", "relative_intensity": null, "raman_active": false, "kinetic_energy": "O 100%", "motion": "turns SiO₄ groups"}, {"frequency_cm-1": 308, "symmetry": "A2u", "relative_intensity": null, "raman_active": false, "kinetic_energy": "Co 99%"}, {"frequency_cm-1": 325, "symmetry": "T1u", "relative_intensity": 48, "raman_active": false, "kinetic_energy": "O 47%, Co 45%", "motion": "stretches Co–O"}, {"frequency_cm-1": 345, "symmetry": "Eg", "relative_intensity": null, "raman_active": true, "kinetic_energy": "O 100%", "motion": "bends SiO₄ groups"}, {"frequency_cm-1": 393, "symmetry": "T2u", "relative_intensity": null, "raman_active": false, "kinetic_energy": "O 94%", "motion": "turns SiO₄ groups"}, {"frequency_cm-1": 496, "symmetry": "T1u", "relative_intensity": 13, "raman_active": false, "kinetic_energy": "O 61%, Si 27%", "motion": "bends SiO₄ groups"}, {"frequency_cm-1": 505, "symmetry": "Eu", "relative_intensity": null, "raman_active": false, "kinetic_energy": "O 99%", "motion": "bends SiO₄ groups"}, {"frequency_cm-1": 570, "symmetry": "T2g", "relative_intensity": null, "raman_active": true, "kinetic_energy": "O 83%, Si 17%", "motion": "bends SiO₄ groups"}, {"frequency_cm-1": 794, "symmetry": "T2g", "relative_intensity": null, "raman_active": true, "kinetic_energy": "O 56%, Si 44%", "motion": "stretches Si–O antisymmetrically"}, {"frequency_cm-1": 801, "symmetry": "A2u", "relative_intensity": null, "raman_active": false, "kinetic_energy": "O 99%", "motion": "stretches Si–O symmetrically"}, {"frequency_cm-1": 805, "symmetry": "T1u", "relative_intensity": 100, "raman_active": false, "kinetic_energy": "O 56%, Si 44%", "motion": "stretches Si–O antisymmetrically"}, {"frequency_cm-1": 834, "symmetry": "A1g", "relative_intensity": null, "raman_active": true, "kinetic_energy": "O 100%", "motion": "stretches Si–O symmetrically"}]}, "ground_state": {"method": "r²SCAN+U", "program": "dft", "energy_above_hull_meV_per_atom": 25, "magnetic_order": "ferromagnetic", "kind_of_order_is_decided_in_this_method": false}, "notes_on_the_results": {"notes": ["The Born charges, as means over directions and each element's atoms, are 2.23 for Co, 3.64 for Si and −2.02 for O. A line's dipole needn't follow from the mean Born charges, since their principal values run from −2.75 to −1.66 for O. A flat surface's strongest phonon polariton, at which the permittivity is −1, lies at 916 cm⁻¹.", "The remaining notes are on the crystal's structure and ground state.", "The crystal lies 25 meV per atom above another structure of this formula, one from the Materials Project in space group Pnma.", "The magnetic order is undecided, since the lowest states are too close to rank with confidence.", "The gap depends on the order: in r²SCAN+U and on the same k-points, another state, with opposed spins and no net moment, has a gap that is 0.07 eV wider."]}, "run_times": {"this_property": ["r²SCAN+U finite-difference Γ-point phonons with their ground state (14 atoms, 5×5×5 k-mesh, spin-polarised): 4.3 min on 16 vCPUs (AMD EPYC).", "r²SCAN+U single point with Berry-phase polarisation, 9 runs (14 atoms, 5×5×5 k-mesh, spin-polarised): 27 to 47 s each on 4 vCPUs (AMD EPYC), summing to 6.2 min.", "r²SCAN+U single point with Berry-phase polarisation, 17 runs (14 atoms, 5×5×5 k-mesh, spin-polarised): 12 to 36 s each on 16 vCPUs (AMD EPYC), summing to 5.7 min.", "HSE06 single point (14 atoms, 3×3×3 k-mesh, spin-polarised): 3.6 min on 16 vCPUs (AMD EPYC).", "HSE06 DFPT permittivity and Born charges with their ground state (14 atoms, 3×3×3 k-mesh, further k-points of its own for the field's response, spin-polarised): 3.8 min on 16 vCPUs (AMD EPYC).", "Together these used 5.1 vCPU-hours."]}}